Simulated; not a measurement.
{"formula": "AmP7", "space_group": "P2_1/c", "property": "relaxed structure and formation energy", "method": {"name": "r²SCAN", "program": "dft", "known_error": "On compounds of Pa to Cm in our tests, with or without rVV10, it missed over 50 measured formation enthalpies by 0.07 to 0.08 eV per atom and 147 volumes by 2.2% on average."}, "notes": ["DFT took every step of the relaxation. No distortion of lower symmetry was looked for, except any that an order of spins or orbitals brings, so the crystal may be unstable against one.", "The values with spin–orbit coupling rest on a further run, with no atom moved and the spins started along c. All the others leave it out. With Pa to Cm we haven't tested the coupling's effect on the formation energy against measurement, and it can differ much between functionals and between programs.", "The hull is built from a list of measured and predicted phases of these elements, in the same method. Most of those were relaxed by a learned potential and then loosely by DFT, which in a few left the potential's cell as it was.", "In our tests the cohesive energies of Th to Cm missed by up to 1 eV per atom.", "The density takes Am's mass number as 243.", "A label such as P1 counts that element's sites, in the structure's order.", "Our list of phases has no other structure of this formula, so none was compared.", "Nearly all the compounds of Am from which the hull is built are copies of like elements' compounds, so a missing competing phase is likelier than usual.", "A partly filled 5f shell has several states in r²SCAN, and a calculation can end in one that is up to 0.1 eV per atom above the lowest, with another gap and another ranking of the magnetic orders. In our tests against measurement, r²SCAN bound trivalent americium too weakly, by about 0.8 eV for each Am atom, and tetravalent by 0.4. So it can make americium divalent where it really isn't.", "The moments on americium are the spins alone, without the orbital moment. In trivalent americium, the usual kind, the orbital moment cancels the spin, so americium may really have no moment.", "Americium has no stable isotope, so this crystal is radioactive.", "Its gap is called direct or indirect in the zone of the magnetic cell, which is twice as large as the crystal's primitive cell and folds its bands.", "Its band edges weren't searched for again with spin–orbit coupling, so its gap with that may be too wide. Its two gaps alone don't show whether spin–orbit coupling has inverted the bands.", "With spin–orbit coupling a gap in r²SCAN is usually too narrow, unless the bands are inverted, so it needn't be nearer the real one than the gap without.", "r²SCAN can choose the wrong magnetic order, or give one to a crystal that really has none."], "caution": "Some of these results are doubtful; see the notes after them.", "structure": {"cell": {"a": 10.501, "b": 5.671, "c": 13.062, "beta": 123.69}, "sites": [["Am", "4e", 0.2461, 0.1068, 0.282], ["P", "4e", 0.004, 0.0444, 0.5854], ["P", "4e", 0.0366, 0.2042, 0.8585], ["P", "4e", 0.2129, 0.0561, 0.04], ["P", "4e", 0.2196, 0.7054, 0.9692], ["P", "4e", 0.3621, 0.5955, 0.2795], ["P", "4e", 0.4185, 0.5688, 0.1404], ["P", "4e", 0.42, 0.2244, 0.0623]], "relaxed_in": "r²SCAN", "before_relaxation": {"source": "a guess, made by putting other elements into another crystal's structure, with its cell estimated from like compounds, by learned potentials and a fit to DFT's volumes", "space_group": "P2_1/c", "cell": {"a": 10.594, "b": 5.681, "c": 13.26, "beta": 123.94}, "sites": [["Am", "4e", 0.2482, 0.0993, 0.2824], ["P", "4e", 0.0023, 0.0397, 0.5832], ["P", "4e", 0.041, 0.2041, 0.8634], ["P", "4e", 0.2129, 0.0523, 0.0408], ["P", "4e", 0.2174, 0.7035, 0.9715], ["P", "4e", 0.3673, 0.5913, 0.2807], ["P", "4e", 0.4132, 0.5662, 0.1398], ["P", "4e", 0.4178, 0.2226, 0.0657]]}}, "values": {"formation_energy_eV_per_atom": -0.402, "energy_above_hull_meV_per_atom": 0, "cohesive_energy_eV_per_atom": 3.65, "band_gap_eV": 0.46, "gap_is_direct": false, "least_direct_gap_eV": 0.49, "density_g_per_cm3": 4.72, "volume_Å3_per_atom": 20.23, "magnetic_order": "antiferromagnetic", "kind_of_order_is_decided_in_this_method": true, "net_moment_μB_per_formula_unit": 0.0, "formation_energy_with_spin_orbit_eV_per_atom": -0.396, "band_gap_with_spin_orbit_eV": 0.16, "dimensions_of_bonding": 3, "is_polar": false, "nearest_neighbours_Å": {"P–P": 2.19, "Am–P": 3.0}, "neighbours": {"Am": "9 P at 3.00 to 3.20 Å [1 more P at 3.64 Å]", "P1, P3, P4, P6 and P7": "3 P at 2.19 to 2.24 Å and 1 Am at 3.00 to 3.20 Å", "P2 and P5": "2 P at 2.19 to 2.21 Å (100 to 101° apart) and 2 Am at 3.03 to 3.15 Å"}, "lowest_mixture_of_other_formulas": [{"formula": "AmP5", "space_group": "P2_1/m", "share_of_atoms": 0.75, "formation_energy_eV_per_atom": -0.52, "structure_is_by_analogy": true}, {"formula": "P", "share_of_atoms": 0.25}], "energy_above_that_mixture_meV_per_atom": -12}, "notes_on_the_results": {"notes": ["Through its 9 P, Am shares corners with 4 Am.", "The formation energy is relative to distorted double hcp Am (antiferromagnetic in r²SCAN, unlike the real metal) and black P (measured enthalpies usually start from red P or else from white P, which lies higher).", "The relaxed crystal is itself among the listed phases, one built by analogy with a form of EuP₇.", "In r²SCAN, a gap as narrow as this crystal's is often half the real one, or less."]}, "run_times": {"relaxation_and_ground_state": ["r²SCAN single point, 20 runs (spin-polarised): from 36 s (32 atoms, 32 k-points, light settings) to 4.8 min (32 atoms, 60 k-points) on 16 vCPUs (Intel Xeon), summing to 26 min.", "r²SCAN relaxation (32 atoms, 32 k-points, spin-polarised, 6 steps): 3.2 min on 16 vCPUs (Intel Xeon).", "r²SCAN single point with band energies, 4 runs (64 atoms, spin-polarised): from 3.3 min (12 k-points, bands at 15 k-points) to 12 min (30 k-points, bands at 55 k-points) on 16 vCPUs (Intel Xeon), summing to 27 min.", "r²SCAN+SOC single point with band energies (64 atoms, 12 k-points, bands at 15 k-points): 54 min on 16 vCPUs (Intel Xeon).", "Together these used 29 vCPU-hours."]}}